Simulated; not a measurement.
{"formula": "BiGaO3", "space_group": "P4mm", "property": "band gap under pressure", "method": {"name": "r²SCAN, from cells of slightly less and more volume with the shape and atoms relaxed, at 0 K", "program": "dft", "known_error": "In our tests of r²SCAN on nine mostly stiff crystals without moments, the gap's dE/d ln V was on average 1.0 eV from the measured one and its dE/dP 7 meV per GPa, though a soft crystal's error per GPa can be many times that."}, "notes": ["The slopes leave out spin–orbit coupling, which can change them.", "The remaining notes are on the crystal's structure and ground state.", "With spin–orbit coupling a gap in r²SCAN is usually too narrow, so it needn't be nearer the real one than the gap without."], "caution": "Some of these results are doubtful; see the notes after them.", "values": {"gap_slope_with_pressure_meV_per_GPa": 6.5, "gap_slope_with_log_volume_eV": -0.7, "least_direct_gap_slope_with_log_volume_eV": 0.8, "hydrostatic_bulk_modulus_GPa": 108}, "structure": {"cell": {"a": 3.675, "c": 4.746}, "sites": [["Bi", "1a", 0, 0, 0], ["Ga", "1b", 0.5, 0.5, 0.4394], ["O", "1b", 0.5, 0.5, 0.8218], ["O", "2c", 0.5, 0, 0.2947]], "relaxed_in": "r²SCAN", "starting_structure": "a calculated one from the Open Quantum Materials Database"}, "ground_state": {"method": "r²SCAN", "program": "dft", "energy_above_hull_meV_per_atom": 35, "band_gap_eV": 2.3, "band_gap_with_spin_orbit_eV": 2.0, "magnetic_order": "none"}, "notes_on_the_results": {"notes": ["With 2% less and more volume (steps of 0.02 in ln V), and the shape and atoms relaxed, the pressure changes by +2.25 and −2.06 GPa, which is a bulk modulus of 108 GPa. Each 1% of volume changes a by 0.18% and c by 0.65%.", "The r²SCAN gap changes by +14 meV when squeezed and by −14 meV when stretched, so dE/d ln V is −0.70 eV and dE/dP is 6.5 meV per GPa.", "The least direct gap changes by −17 meV when squeezed and by +15 meV when stretched, so its dE/d ln V is 0.80 eV and its dE/dP is −7.4 meV per GPa.", "Its elastic constants didn't settle whether the structure is mechanically stable, and these results are for it with its symmetry kept.", "A slope of under 1 eV in the volume is within the method's error, so even its sign is unsure.", "The remaining notes are on the crystal's structure and ground state.", "Another structure of this formula, a measured one (COD 4002370) in space group Pcca, lies 19 meV per atom below the crystal.", "Without spin–orbit coupling, a wide gap in r²SCAN of an oxide of Bi is typically within about 10% of the measured edge of absorption."]}, "run_times": {"this_property": ["r²SCAN relaxation in a fixed cell, 5 runs (5 atoms, 588 k-points): from 7 s (2 steps) to 15 s (4 steps) on 4 vCPUs (AMD EPYC), summing to 53 s.", "r²SCAN single point with band energies, 3 runs (5 atoms, 150 k-points): from 5 s to 6 s (both of those: bands at 40 k-points) on 4 vCPUs (AMD EPYC), summing to 17 s.", "Together these used 4.7 vCPU-minutes."]}}